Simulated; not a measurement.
{"formula": "AgVWO6", "space_group": "P-31c", "property": "electronic permittivity and Born charges", "method": {"name": "HSE06 perturbation theory, with the ions held, on the structure from r²SCAN", "program": "dft", "known_error": "In our tests of HSE06 on 19 crystals without moments, the electronic permittivity was typically 2% from the measured one, and at worst 35% too low."}, "notes": ["The indices and the reflectance, at normal incidence, hold well below the gap and above the vibrations, and the polarisability is by Clausius and Mossotti's relation. A single permittivity is a mean over directions, and the single index and the reflectance follow from the mean electronic permittivity. The principal indices are listed lowest first, and the birefringence is their spread.", "Tensors have x along a and y in the plane of a and b, and a Born tensor is that of the atom at its site's listed position, with a row for each direction of the field.", "The values leave out spin–orbit coupling.", "The remaining notes are on the crystal's structure and ground state.", "r²SCAN puts Cu's and Ag's filled d levels too high, so such a compound's gap is typically 0.8 to 1.5 eV too narrow, and can close."], "caution": "Some of these results are doubtful; see the notes after them.", "structure": {"cell": {"a": 5.041, "c": 9.904}, "sites": [["Ag", "2b", 0, 0, 0], ["V", "2c", "1/3", "2/3", 0.25], ["W", "2d", "2/3", "1/3", 0.25], ["O", "12i", 0.0057, 0.3834, 0.1431]], "relaxed_in": "r²SCAN", "starting_structure": "a calculated one from the Alexandria database"}, "values": {"electronic_permittivity": 6.89, "refractive_index": 2.62, "principal_refractive_indices": [2.325, 2.762, 2.762], "birefringence": 0.437, "reflectance_below_the_gap": 0.201, "electronic_polarisability_Å3_per_formula_unit": 17.2, "electronic_permittivity_tensor": [[7.63, 0, 0], [0, 7.63, 0], [0, 0, 5.41]], "born_charges_e": [{"site": "Ag", "mean": 1.27, "tensor": [[1.25, -0.05, 0], [0.05, 1.25, 0], [0, 0, 1.31]]}, {"site": "V", "mean": 7.25, "tensor": [[8.89, 0, 0], [0, 8.89, 0], [0, 0, 3.97]]}, {"site": "W", "mean": 7.8, "tensor": [[9.9, 0, 0], [0, 9.9, 0], [0, 0, 3.59]]}, {"site": "O", "mean": -2.72, "tensor": [[-4.25, -1.57, 0.32], [-1.76, -2.43, -0.54], [0.1, -0.41, -1.48]]}]}, "ground_state": {"method": "r²SCAN", "program": "dft", "energy_above_hull_meV_per_atom": 94, "magnetic_order": "none"}, "notes_on_the_results": {"notes": ["Where the gap without exact exchange is narrow or closed, as it is here, HSE06's electronic permittivity can be far off.", "The structure's stability wasn't tested in HSE06. In r²SCAN a vibration at Γ is imaginary, at 199i cm⁻¹."]}, "run_times": {"this_property": ["HSE06 single point (18 atoms, 48 k-points): 22 s on 16 vCPUs (Intel Xeon).", "HSE06 DFPT permittivity and Born charges with their ground state (18 atoms, 48 k-points, further k-points of its own for the field's response): 82 s on 32 vCPUs (Intel Xeon).", "Together these used 50 vCPU-minutes."]}}